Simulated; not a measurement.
{"formula": "ZnMnTeO6", "space_group": "P-31c", "property": "magnetic ordering temperature, exchange couplings and magnons", "method": {"name": "r²SCAN+U (U = 1.7 eV on Mn) fit to collinear orders' energies, with a classical Monte Carlo", "program": "The DFT code and UppASD 6.0.2", "known_error": "On oxides and fluorides with a U it was mostly too low, and came within a quarter of the measured ordering temperature for 7 of 9 in our first test but only 1 of 11 in a second, where it gave 0.1 to 2 times the measured one, and it was far too high for a ferromagnetic iodide."}, "notes": ["These values belong to the calculated collinear order, which may well not be the real one, and another order would have others.", "The couplings are from the energies of collinear orders, with the relaxed crystal held. 11 runs were made, in cells of up to 36 atoms. The k-meshes have 24 to 75 points.", "The model leaves out anisotropy, which can hold a collinear order against a small gain.", "The Curie–Weiss temperature is much rougher than an ordering temperature, and can have the wrong sign where couplings compete.", "A coupling's neighbours are the number of such pairs that an atom of its first site has, on average.", "With the same couplings, quantum spins S would have mean-field and Curie–Weiss temperatures (S + 1)/S times as large as these classical ones.", "With a U the couplings and magnons may still be too strong. Classical spins order too low, which can hide that in the temperature.", "The values leave out spin–orbit coupling.", "The remaining notes are on the crystal's structure and ground state.", "In our tests on oxides, the gap in r²SCAN with a U missed measured ones by 0.5 eV on average, and was about as often too wide as too narrow.", "r²SCAN+U can choose the wrong magnetic order, or give one to a crystal that really has none."], "caution": "Some of these results are doubtful; see the notes after them.", "values": {"neel_temperature_K": null, "mean_field_temperature_K": null, "curie_weiss_temperature_K": -12, "model_keeps_the_order": false, "magnon_bandwidth_meV": null, "mean_spins_with_what_they_induce_μB": {"Mn": 3.0}, "chief_couplings": [{"pair": "Mn–Mn", "distance_Å": 4.98, "neighbours": 6, "spins": "67% opposed", "J_meV": -0.62}, {"pair": "Mn–Mn", "distance_Å": 5.33, "neighbours": 6, "spins": "33% opposed", "J_meV": 0.13}, {"pair": "Mn–Mn", "distance_Å": 7.3, "neighbours": 6, "spins": "opposed", "J_meV": -0.02}]}, "structure": {"cell": {"a": 4.981, "c": 8.979}, "sites": [["Zn", "2b", 0, 0, 0], ["Mn", "2c", "1/3", "2/3", 0.25], ["Te", "2d", "2/3", "1/3", 0.25], ["O", "12i", 0.0042, 0.3584, 0.1342]], "relaxed_in": "r²SCAN+U (U = 1.7 eV on Mn)", "starting_structure": "a calculated one from the Alexandria database"}, "ground_state": {"method": "r²SCAN+U", "program": "dft", "energy_above_hull_meV_per_atom": 0, "magnetic_order": "antiferromagnetic"}, "notes_on_the_results": {"notes": ["They are fitted to E = −Σ J e·e over pairs of unit vectors, so a positive J favours parallel spins. There are 4 couplings, out to 9.0 Å, which take in those of longer bonds. Of the couplings, 1 is too small to tell from none, and taken as none. The fit has no separate term for 3 bonds within that reach. The fit misses the energies by 0.00 meV per spin, where those energies span 3.0 meV per spin.", "All of one atom's couplings add up to: Mn +1.62 meV. In such a sum each counts as positive where it favours this order. In the model, parallel spins lie 2.4 meV per spin above this order, with the structure held.", "Cooled in UppASD, the model ends in a spiral or canted state, 0.14 meV per spin below this order. That gain is 15.1% of the cooled state's energy. In that state the Mn–Mn pairs at 4.98 Å that are parallel in this order have a mean cosine of −0.14, and the Mn–Mn pairs at 4.98 Å that are opposed in this order have a mean cosine of −0.65.", "In a classical Monte Carlo (UppASD) the cooled state orders at 2.5 K, against 7.4 K in mean field. Since that state isn't the collinear order that was calculated, neither of its temperatures is given as a value."]}, "run_times": {"this_property": ["r²SCAN+U single point, 9 runs (36 atoms, spin-polarised): from 12 s to 23 s (both of those: 24 k-points) on 16 vCPUs (AMD EPYC), summing to 2.2 min.", "r²SCAN+U single point, 2 runs (18 atoms, 75 k-points, spin-polarised): 24 to 32 s each on 4 vCPUs (AMD EPYC).", "UppASD, classical Heisenberg Monte Carlo temperature scan with the model's ground state (4 spins and 36 couplings per cell, supercells of some thousands of spins): 22 s on 16 vCPUs (AMD EPYC).", "Together these used 45 vCPU-minutes."]}}